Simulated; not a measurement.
{"material": "amorphous ZrO₂ on InAs", "family": "amorphous insulators on silicon, germanium and other cubic channels", "design": {"channel": "InAs", "host": "Zr", "guest": "Zr", "share": 0.1, "nitrogen": 0}, "what": "one periodic stack of amorphous ZrO₂ and InAs(001), with two interfaces", "formula": "In48Zr50As40O112", "method": "A stack is periodic, with two abrupt interfaces on InAs(001), and has no native oxide, interlayer, hydrogen or fixed charge. Both of the channel's faces end in In. The insulator has just enough extra anions to take the electrons of the faces' cut bonds. The insulator was melted and quenched between the faces by the learned potential PET-MAD, with every mass set to 25 u, under restraints that keep the channel whole, its back bonds free of anions, the anions apart and the film unpolarised. Then r²SCAN relaxed it for up to about eight steps at one k-point, with the channel's inner planes held, and lined up the two sides by the potentials at their atoms. The insulator's edges are medians over 6 cells of the glass alone, which PET-MAD quenched and r²SCAN relaxed. They are from PBE0 with 1/ε∞ of exact exchange, in one snapshot of PET-MAD's zero-point and 300 K vibrations. The channel's edges are HSE06's at r²SCAN's lattice, with the valence edge raised as spin–orbit coupling raises r²SCAN's. The code is our DFT code, but for the channel's lattice and spin–orbit shift and the glass's ε∞, which are VASP's.", "check_against_measurements": {"summary": "This method failed its check, against internal photoemission from one group on 12 channels and photoemission from seven groups on silicon. Between channels, a change in the insulator's conduction edge over the channel's valence edge was 0.68 eV off (root mean square), where 0.5 was allowed and predicting no change gives 0.70. A change of insulator was 0.69 eV off for electrons, against 0.64, and 0.87 for holes, against 0.92. Without silica, both were about twice as far off as predicting no change. Against internal photoemission, the conduction edges of insulators other than silica lay 0.5 eV too low on silicon, on average, and 0.5 eV too high on germanium. Barriers for holes were 0.7 eV too high on average, and Al₂O₃'s and HfO₂'s on silicon 0.9 to 2.3 eV too high. Nine of the alloy channels weren't compared, SiGe among them. The channel's gap, which the barrier for electrons subtracts, is unchecked, as are the density, the permittivity and the bonds.", "properties": {}}, "caveats": ["The potential feels no long-range field, and it sets where the ions near the interface end up, and so the interface's dipole. Melting eight pairs again in r²SCAN moved their mean barriers by up to 0.7 eV, and the standard errors leave that out.", "A stack has a gap if r²SCAN gives it over 0.3 eV at its one k-point. The others are averaged in, and the mean is unsound if they are the majority.", "By our own rule, a cell is partly crystallised if its cations' strongest Bragg peak is over half a perfect crystal's. Glassy ones have 0.15 to 0.4 of it, and some lie between.", "The hybrid's gaps of these glasses can miss those of real films by about 2 eV either way. Silica's is 9.9 eV against a measured 8.9 (Afanas'ev and Stesmans, 2000)."], "this_stack": {"electron_barrier_ev": 3.138, "hole_barrier_ev": 2.073, "r2scan_gap_at_one_k_point_ev": 1.158}, "mean_of_all_stacks": {"electron_barrier_ev": 2.858, "hole_barrier_ev": 2.354, "percent_with_a_gap": 100.0}, "partly_crystallised": false, "strongest_bragg_peak_of_the_cations": 0.292, "mean_atom_of_the_channel_faces": {"bonds_to_insulator_anions": 2.188, "bonds_to_insulator_cations": 0.0, "bonds_along_the_face": 0.0, "share_with_under_four_bonds": 0.062}, "largest_force_left_ev_angstrom": 0.096, "quench_ps": 13.8, "structure_from_learned_potential": {"lattice_angstrom": [[12.219, 0.0, 0.0], [0.0, 12.219, 0.0], [0.0, 0.0, 31.614]], "sites_fractional": [["In", 0.9891, 0.993, 0.4855], ["In", 0.2477, 0.1629, 0.4944], ["In", 0.9921, 0.5298, 0.4808], ["In", 0.2756, 0.7761, 0.4825], ["In", 0.5038, 0.9955, 0.4872], ["In", 0.7163, 0.2326, 0.4781], ["In", 0.5328, 0.5296, 0.4883], ["In", 0.7576, 0.7665, 0.4818], ["As", 0.1314, 0.3789, 0.4476], ["As", 0.3774, 0.1132, 0.4338], ["As", 0.1246, 0.8759, 0.436], ["As", 0.3851, 0.629, 0.4376], ["As", 0.616, 0.382, 0.4344], ["As", 0.8732, 0.1285, 0.4375], ["As", 0.6234, 0.8799, 0.4347], ["As", 0.8623, 0.6333, 0.4304], ["In", 0.008, 0.262, 0.3909], ["In", 0.2448, 0.9963, 0.3852], ["In", 0.0015, 0.7524, 0.3859], ["In", 0.2491, 0.4979, 0.3909], ["In", 0.4958, 0.2519, 0.3866], ["In", 0.752, 0.0026, 0.3866], ["In", 0.5018, 0.751, 0.386], ["In", 0.7468, 0.4975, 0.3849], ["As", 0.125, 0.125, 0.3382], ["As", 0.375, 0.375, 0.3382], ["As", 0.125, 0.625, 0.3382], ["As", 0.375, 0.875, 0.3382], ["As", 0.625, 0.125, 0.3382], ["As", 0.875, 0.375, 0.3382], ["As", 0.625, 0.625, 0.3382], ["As", 0.875, 0.875, 0.3382], ["In", 0.0, 0.0, 0.2899], ["In", 0.25, 0.25, 0.2899], ["In", 0.0, 0.5, 0.2899], ["In", 0.25, 0.75, 0.2899], ["In", 0.5, 0.0, 0.2899], ["In", 0.75, 0.25, 0.2899], ["In", 0.5, 0.5, 0.2899], ["In", 0.75, 0.75, 0.2899], ["As", 0.125, 0.375, 0.2416], ["As", 0.375, 0.125, 0.2416], ["As", 0.125, 0.875, 0.2416], ["As", 0.375, 0.625, 0.2416], ["As", 0.625, 0.375, 0.2416], ["As", 0.875, 0.125, 0.2416], ["As", 0.625, 0.875, 0.2416], ["As", 0.875, 0.625, 0.2416], ["In", 0.0, 0.25, 0.1933], ["In", 0.25, 0.0, 0.1933], ["In", 0.0, 0.75, 0.1933], ["In", 0.25, 0.5, 0.1933], ["In", 0.5, 0.25, 0.1933], ["In", 0.75, 0.0, 0.1933], ["In", 0.5, 0.75, 0.1933], ["In", 0.75, 0.5, 0.1933], ["As", 0.125, 0.125, 0.1449], ["As", 0.375, 0.375, 0.1449], ["As", 0.125, 0.625, 0.1449], ["As", 0.375, 0.875, 0.1449], ["As", 0.625, 0.125, 0.1449], ["As", 0.875, 0.375, 0.1449], ["As", 0.625, 0.625, 0.1449], ["As", 0.875, 0.875, 0.1449], ["In", 0.0055, 0.9937, 0.0969], ["In", 0.2576, 0.2419, 0.1006], ["In", 0.9927, 0.5108, 0.0973], ["In", 0.2465, 0.757, 0.0939], ["In", 0.5061, 0.9927, 0.0939], ["In", 0.7506, 0.2493, 0.0971], ["In", 0.497, 0.5064, 0.0997], ["In", 0.7481, 0.7531, 0.0948], ["As", 0.1391, 0.3841, 0.0593], ["As", 0.3742, 0.1214, 0.0493], ["As", 0.1172, 0.8739, 0.0421], ["As", 0.3893, 0.6341, 0.0474], ["As", 0.6258, 0.385, 0.0546], ["As", 0.881, 0.1243, 0.0497], ["As", 0.6288, 0.8677, 0.0383], ["As", 0.8802, 0.6392, 0.0447], ["In", 0.0347, 0.2428, 0.0154], ["In", 0.2321, 0.0234, 0.9996], ["In", 0.9855, 0.7603, 0.9829], ["In", 0.2847, 0.4746, 0.0111], ["In", 0.4881, 0.2709, 0.0102], ["In", 0.7842, 0.984, 0.9982], ["In", 0.5363, 0.7015, 0.9897], ["In", 0.7419, 0.5119, 0.006], ["O", 0.45, 0.3743, 0.6531], ["O", 0.6102, 0.7801, 0.6178], ["O", 0.5786, 0.292, 0.7743], ["Zr", 0.7757, 0.4335, 0.5584], ["O", 0.6641, 0.7627, 0.5383], ["O", 0.1808, 0.1302, 0.8632], ["O", 0.5247, 0.5076, 0.7369], ["Zr", 0.103, 0.0661, 0.5793], ["O", 0.9725, 0.2712, 0.7928], ["Zr", 0.6645, 0.4705, 0.9014], ["O", 0.0361, 0.4924, 0.6432], ["O", 0.4769, 0.5874, 0.5477], ["O", 0.7824, 0.0729, 0.9381], ["O", 0.239, 0.3696, 0.8044], ["Zr", 0.869, 0.3206, 0.837], ["Zr", 0.2911, 0.237, 0.8348], ["O", 0.0303, 0.9048, 0.688], ["O", 0.8292, 0.4633, 0.8729], ["Zr", 0.9914, 0.7761, 0.8312], ["O", 0.1951, 0.3496, 0.6631], ["O", 0.1016, 0.7634, 0.7807], ["Zr", 0.8909, 0.9886, 0.8969], ["O", 0.5923, 0.1036, 0.8599], ["Zr", 0.3609, 0.9499, 0.5752], ["Zr", 0.6833, 0.8928, 0.5797], ["O", 0.2827, 0.9619, 0.9409], ["O", 0.6341, 0.3006, 0.9019], ["O", 0.4245, 0.9529, 0.634], ["Zr", 0.5124, 0.6743, 0.8676], ["O", 0.7474, 0.9622, 0.6374], ["O", 0.4532, 0.2669, 0.5708], ["O", 0.6334, 0.5816, 0.963], ["O", 0.7652, 0.9242, 0.8648], ["O", 0.9068, 0.3579, 0.5904], ["Zr", 0.0109, 0.082, 0.6865], ["O", 0.9571, 0.0027, 0.6248], ["O", 0.8035, 0.2662, 0.7438], ["O", 0.419, 0.6703, 0.8157], ["Zr", 0.6773, 0.9728, 0.7199], ["Zr", 0.9374, 0.3835, 0.7385], ["O", 0.0029, 0.5925, 0.9527], ["O", 0.2824, 0.4844, 0.6038], ["Zr", 0.4642, 0.7905, 0.6502], ["Zr", 0.1034, 0.2107, 0.916], ["O", 0.4686, 0.7473, 0.9308], ["O", 0.0512, 0.0453, 0.9185], ["O", 0.2971, 0.8339, 0.8757], ["O", 0.7252, 0.0436, 0.5574], ["Zr", 0.1982, 0.5286, 0.6596], ["Zr", 0.291, 0.0423, 0.6688], ["O", 0.2885, 0.8738, 0.6913], ["O", 0.5575, 0.9425, 0.7722], ["O", 0.1544, 0.1655, 0.9773], ["Zr", 0.7442, 0.2315, 0.6842], ["O", 0.6156, 0.1318, 0.7107], ["Zr", 0.8248, 0.0971, 0.6043], ["O", 0.1304, 0.7769, 0.9429], ["O", 0.5301, 0.8495, 0.8605], ["O", 0.6072, 0.1817, 0.9829], ["Zr", 0.6184, 0.6288, 0.5813], ["O", 0.8362, 0.8227, 0.5886], ["O", 0.6382, 0.4657, 0.6061], ["Zr", 0.8535, 0.1238, 0.775], ["Zr", 0.4701, 0.1876, 0.7428], ["O", 0.0273, 0.2587, 0.7063], ["O", 0.0853, 0.1474, 0.5097], ["O", 0.8837, 0.8626, 0.5051], ["Zr", 0.1501, 0.9065, 0.9012], ["O", 0.6524, 0.3659, 0.6994], ["Zr", 0.8733, 0.5416, 0.6502], ["Zr", 0.1532, 0.8058, 0.6606], ["Zr", 0.9973, 0.2874, 0.5377], ["O", 0.7459, 0.0006, 0.7823], ["O", 0.3518, 0.2813, 0.7263], ["O", 0.8936, 0.4046, 0.5105], ["O", 0.0012, 0.0594, 0.7564], ["O", 0.2067, 0.9552, 0.6173], ["O", 0.2348, 0.6847, 0.5346], ["O", 0.8937, 0.7089, 0.7802], ["O", 0.5177, 0.0063, 0.5596], ["O", 0.893, 0.1941, 0.6517], ["O", 0.0254, 0.3338, 0.9604], ["Zr", 0.3317, 0.6336, 0.5782], ["O", 0.2309, 0.6047, 0.785], ["Zr", 0.5847, 0.175, 0.5653], ["O", 0.5258, 0.0105, 0.9321], ["O", 0.4247, 0.7257, 0.7179], ["O", 0.9675, 0.2848, 0.8877], ["O", 0.1153, 0.3073, 0.577], ["O", 0.275, 0.5458, 0.8736], ["O", 0.3975, 0.0489, 0.7208], ["Zr", 0.8126, 0.5887, 0.8235], ["O", 0.0939, 0.1551, 0.6337], ["O", 0.0349, 0.7849, 0.6156], ["O", 0.9417, 0.0683, 0.8384], ["Zr", 0.0574, 0.6209, 0.7513], ["O", 0.89, 0.6981, 0.6695], ["O", 0.5801, 0.1477, 0.5001], ["O", 0.2617, 0.0849, 0.5536], ["O", 0.9161, 0.5537, 0.7239], ["O", 0.3916, 0.3745, 0.9725], ["O", 0.3037, 0.5208, 0.7073], ["O", 0.8684, 0.3852, 0.677], ["O", 0.0626, 0.931, 0.5433], ["O", 0.1286, 0.9149, 0.834], ["O", 0.3672, 0.9024, 0.51], ["O", 0.9427, 0.1454, 0.5623], ["O", 0.1743, 0.1106, 0.7052], ["Zr", 0.4201, 0.8916, 0.7396], ["O", 0.8034, 0.5776, 0.594], ["O", 0.4259, 0.3174, 0.8668], ["Zr", 0.0924, 0.0647, 0.8098], ["Zr", 0.1895, 0.2865, 0.7305], ["Zr", 0.6345, 0.1365, 0.9263], ["Zr", 0.6349, 0.9637, 0.8313], ["Zr", 0.7909, 0.6809, 0.7254], ["O", 0.7155, 0.5755, 0.6841], ["O", 0.6845, 0.1894, 0.6222], ["Zr", 0.8881, 0.8586, 0.6512], ["O", 0.6668, 0.6233, 0.8645], ["O", 0.7014, 0.6061, 0.7736], ["O", 0.4944, 0.6184, 0.634], ["O", 0.1994, 0.1738, 0.7835], ["O", 0.2298, 0.3137, 0.8963], ["Zr", 0.6605, 0.4317, 0.7616], ["O", 0.2562, 0.6826, 0.6344], ["O", 0.0708, 0.4891, 0.8858], ["Zr", 0.1613, 0.4966, 0.829], ["O", 0.9906, 0.646, 0.5274], ["O", 0.6787, 0.5403, 0.5243], ["O", 0.7053, 0.2864, 0.5424], ["Zr", 0.566, 0.4814, 0.6636], ["O", 0.5543, 0.8793, 0.694], ["O", 0.2531, 0.5343, 0.952], ["O", 0.3973, 0.7883, 0.5877], ["O", 0.8248, 0.0743, 0.7102], ["O", 0.7593, 0.2109, 0.8267], ["Zr", 0.0254, 0.3156, 0.6387], ["O", 0.3405, 0.1671, 0.6363], ["O", 0.8253, 0.438, 0.7884], ["Zr", 0.3413, 0.3183, 0.6155], ["O", 0.6379, 0.4221, 0.8326], ["Zr", 0.3539, 0.4287, 0.9102], ["O", 0.0123, 0.5403, 0.8071], ["Zr", 0.251, 0.7629, 0.8173], ["Zr", 0.3899, 0.593, 0.7498], ["Zr", 0.9466, 0.4444, 0.9255], ["O", 0.8926, 0.6812, 0.863], ["Zr", 0.1445, 0.6189, 0.9172], ["O", 0.123, 0.6646, 0.6952], ["Zr", 0.5702, 0.2662, 0.838], ["O", 0.886, 0.8872, 0.9618], ["O", 0.1258, 0.6999, 0.859], ["Zr", 0.4261, 0.8974, 0.9118], ["O", 0.7822, 0.842, 0.7101], ["O", 0.4965, 0.521, 0.8985], ["Zr", 0.9761, 0.7869, 0.5549], ["O", 0.1005, 0.4394, 0.7392], ["O", 0.9865, 0.8612, 0.8875], ["O", 0.7895, 0.4376, 0.9497], ["O", 0.4298, 0.1734, 0.806], ["O", 0.3199, 0.8815, 0.7872]]}, "structure_after_r2scan": {"lattice_angstrom": [[12.219, 0.0, 0.0], [0.0, 12.219, 0.0], [0.0, 0.0, 31.614]], "sites_fractional": [["In", 0.9882, 0.9879, 0.4882], ["In", 0.2526, 0.148, 0.4948], ["In", 0.9974, 0.5153, 0.4802], ["In", 0.2745, 0.7608, 0.4821], ["In", 0.5054, 0.9788, 0.4863], ["In", 0.7141, 0.2209, 0.4761], ["In", 0.5358, 0.5205, 0.4872], ["In", 0.7628, 0.7533, 0.4816], ["As", 0.1393, 0.3737, 0.4455], ["As", 0.38, 0.1022, 0.4333], ["As", 0.1232, 0.8691, 0.4373], ["As", 0.3903, 0.6226, 0.4361], ["As", 0.6154, 0.3739, 0.4335], ["As", 0.8752, 0.1222, 0.4372], ["As", 0.6303, 0.8704, 0.4342], ["As", 0.8658, 0.6217, 0.4304], ["In", 0.0078, 0.2604, 0.3919], ["In", 0.2406, 0.9912, 0.3862], ["In", 0.9992, 0.749, 0.387], ["In", 0.2495, 0.4978, 0.3904], ["In", 0.4916, 0.247, 0.3869], ["In", 0.7511, 0.0009, 0.3869], ["In", 0.502, 0.7506, 0.386], ["In", 0.7438, 0.4937, 0.3849], ["As", 0.125, 0.125, 0.3382], ["As", 0.375, 0.375, 0.3382], ["As", 0.125, 0.625, 0.3382], ["As", 0.375, 0.875, 0.3382], ["As", 0.625, 0.125, 0.3382], ["As", 0.875, 0.375, 0.3382], ["As", 0.625, 0.625, 0.3382], ["As", 0.875, 0.875, 0.3382], ["In", 0.0, 0.0, 0.2899], ["In", 0.25, 0.25, 0.2899], ["In", 0.0, 0.5, 0.2899], ["In", 0.25, 0.75, 0.2899], ["In", 0.5, 0.0, 0.2899], ["In", 0.75, 0.25, 0.2899], ["In", 0.5, 0.5, 0.2899], ["In", 0.75, 0.75, 0.2899], ["As", 0.125, 0.375, 0.2416], ["As", 0.375, 0.125, 0.2416], ["As", 0.125, 0.875, 0.2416], ["As", 0.375, 0.625, 0.2416], ["As", 0.625, 0.375, 0.2416], ["As", 0.875, 0.125, 0.2416], ["As", 0.625, 0.875, 0.2416], ["As", 0.875, 0.625, 0.2416], ["In", 0.0, 0.25, 0.1933], ["In", 0.25, 0.0, 0.1933], ["In", 0.0, 0.75, 0.1933], ["In", 0.25, 0.5, 0.1933], ["In", 0.5, 0.25, 0.1933], ["In", 0.75, 0.0, 0.1933], ["In", 0.5, 0.75, 0.1933], ["In", 0.75, 0.5, 0.1933], ["As", 0.125, 0.125, 0.1449], ["As", 0.375, 0.375, 0.1449], ["As", 0.125, 0.625, 0.1449], ["As", 0.375, 0.875, 0.1449], ["As", 0.625, 0.125, 0.1449], ["As", 0.875, 0.375, 0.1449], ["As", 0.625, 0.625, 0.1449], ["As", 0.875, 0.875, 0.1449], ["In", 0.005, 0.9939, 0.0958], ["In", 0.2579, 0.2409, 0.1001], ["In", 0.9942, 0.5083, 0.0969], ["In", 0.2455, 0.7565, 0.0936], ["In", 0.5059, 0.9917, 0.0931], ["In", 0.7519, 0.2471, 0.0966], ["In", 0.4985, 0.5046, 0.0991], ["In", 0.7484, 0.7515, 0.0941], ["As", 0.1383, 0.3801, 0.0575], ["As", 0.369, 0.1155, 0.0479], ["As", 0.1135, 0.8686, 0.0411], ["As", 0.3853, 0.6275, 0.0462], ["As", 0.6225, 0.3784, 0.0533], ["As", 0.8801, 0.1226, 0.0473], ["As", 0.6255, 0.8624, 0.0373], ["As", 0.878, 0.6324, 0.0438], ["In", 0.0368, 0.238, 0.0128], ["In", 0.228, 0.0151, 0.9968], ["In", 0.9802, 0.7509, 0.9816], ["In", 0.2858, 0.4649, 0.0087], ["In", 0.4854, 0.2625, 0.0088], ["In", 0.782, 0.9775, 0.9975], ["In", 0.5325, 0.6909, 0.9889], ["In", 0.7383, 0.5047, 0.0044], ["O", 0.4561, 0.3518, 0.6506], ["O", 0.6066, 0.7629, 0.6151], ["O", 0.5774, 0.2711, 0.7726], ["Zr", 0.7783, 0.4156, 0.5572], ["O", 0.6664, 0.747, 0.5366], ["O", 0.1826, 0.1186, 0.8615], ["O", 0.5243, 0.4833, 0.7354], ["Zr", 0.1073, 0.0443, 0.5815], ["O", 0.971, 0.2533, 0.7919], ["Zr", 0.6593, 0.4535, 0.9002], ["O", 0.0359, 0.4717, 0.6388], ["O", 0.4794, 0.575, 0.5465], ["O", 0.7763, 0.06, 0.9362], ["O", 0.2414, 0.3505, 0.7957], ["Zr", 0.8671, 0.3064, 0.8358], ["Zr", 0.2902, 0.2208, 0.8305], ["O", 0.0316, 0.8833, 0.6875], ["O", 0.8234, 0.4472, 0.8717], ["Zr", 0.9837, 0.7628, 0.8305], ["O", 0.1958, 0.3266, 0.6612], ["O", 0.0976, 0.7371, 0.7826], ["Zr", 0.8877, 0.9764, 0.896], ["O", 0.5915, 0.0875, 0.8593], ["Zr", 0.3624, 0.9315, 0.5743], ["Zr", 0.6838, 0.8755, 0.5789], ["O", 0.2758, 0.95, 0.9385], ["O", 0.6272, 0.2864, 0.901], ["O", 0.4324, 0.9388, 0.6315], ["Zr", 0.5088, 0.6615, 0.8673], ["O", 0.7508, 0.9455, 0.6358], ["O", 0.4503, 0.2423, 0.5686], ["O", 0.6295, 0.5731, 0.9613], ["O", 0.7666, 0.9049, 0.8623], ["O", 0.9027, 0.322, 0.5887], ["Zr", 0.0136, 0.0611, 0.6868], ["O", 0.9605, 0.9822, 0.6237], ["O", 0.8024, 0.2511, 0.7422], ["O", 0.4179, 0.653, 0.8151], ["Zr", 0.6773, 0.9511, 0.7198], ["Zr", 0.94, 0.3656, 0.7382], ["O", 0.9968, 0.5806, 0.9522], ["O", 0.2842, 0.4601, 0.6033], ["Zr", 0.4609, 0.7728, 0.6501], ["Zr", 0.1002, 0.1994, 0.9122], ["O", 0.4626, 0.734, 0.9304], ["O", 0.0479, 0.0341, 0.9147], ["O", 0.295, 0.8217, 0.8737], ["O", 0.7272, 0.0263, 0.5564], ["Zr", 0.1945, 0.5048, 0.6598], ["Zr", 0.3008, 0.0184, 0.6693], ["O", 0.3045, 0.8427, 0.6856], ["O", 0.5609, 0.9058, 0.773], ["O", 0.1527, 0.1577, 0.9734], ["Zr", 0.7424, 0.209, 0.6827], ["O", 0.6137, 0.1097, 0.7087], ["Zr", 0.8296, 0.079, 0.6026], ["O", 0.1261, 0.7641, 0.9435], ["O", 0.5265, 0.8348, 0.8609], ["O", 0.6046, 0.1708, 0.9826], ["Zr", 0.6188, 0.6116, 0.5805], ["O", 0.8359, 0.8021, 0.5883], ["O", 0.6399, 0.4525, 0.6053], ["Zr", 0.8509, 0.109, 0.7741], ["Zr", 0.4717, 0.1641, 0.7413], ["O", 0.0296, 0.2367, 0.7066], ["O", 0.0871, 0.1405, 0.5027], ["O", 0.8846, 0.8541, 0.5054], ["Zr", 0.1452, 0.8878, 0.8991], ["O", 0.6539, 0.3463, 0.6968], ["Zr", 0.8758, 0.5233, 0.6503], ["Zr", 0.1542, 0.7831, 0.6597], ["Zr", 0.998, 0.2651, 0.5369], ["O", 0.7375, 0.9919, 0.7819], ["O", 0.3538, 0.2523, 0.7214], ["O", 0.901, 0.3907, 0.5104], ["O", 0.9984, 0.0414, 0.7559], ["O", 0.2083, 0.9369, 0.618], ["O", 0.2416, 0.6537, 0.5306], ["O", 0.8894, 0.6869, 0.7805], ["O", 0.5195, 0.9871, 0.5569], ["O", 0.8923, 0.1712, 0.652], ["O", 0.026, 0.3253, 0.9573], ["Zr", 0.3306, 0.6098, 0.5778], ["O", 0.2288, 0.5778, 0.7856], ["Zr", 0.5868, 0.156, 0.5639], ["O", 0.518, 0.9989, 0.932], ["O", 0.4319, 0.6989, 0.7181], ["O", 0.965, 0.2707, 0.8861], ["O", 0.1162, 0.2841, 0.5754], ["O", 0.272, 0.5397, 0.8716], ["O", 0.4006, 0.0203, 0.7228], ["Zr", 0.802, 0.5718, 0.8231], ["O", 0.0899, 0.1383, 0.6333], ["O", 0.0365, 0.7677, 0.6149], ["O", 0.9354, 0.0544, 0.8368], ["Zr", 0.0609, 0.5964, 0.7516], ["O", 0.8904, 0.6803, 0.6687], ["O", 0.5824, 0.1311, 0.4983], ["O", 0.2601, 0.0643, 0.5523], ["O", 0.9168, 0.5351, 0.7229], ["O", 0.3861, 0.3601, 0.9687], ["O", 0.307, 0.4995, 0.7059], ["O", 0.8747, 0.3656, 0.6759], ["O", 0.0687, 0.9135, 0.5428], ["O", 0.121, 0.9019, 0.8324], ["O", 0.3689, 0.8847, 0.5091], ["O", 0.9469, 0.1137, 0.5576], ["O", 0.1758, 0.0824, 0.7025], ["Zr", 0.4244, 0.8605, 0.741], ["O", 0.8126, 0.5536, 0.5929], ["O", 0.4211, 0.303, 0.8642], ["Zr", 0.0883, 0.0508, 0.8091], ["Zr", 0.1922, 0.2698, 0.728], ["Zr", 0.6277, 0.123, 0.926], ["Zr", 0.6341, 0.9461, 0.8314], ["Zr", 0.7914, 0.6616, 0.7248], ["O", 0.7167, 0.5561, 0.6829], ["O", 0.6869, 0.1719, 0.6201], ["Zr", 0.8893, 0.8401, 0.6507], ["O", 0.6625, 0.6088, 0.8632], ["O", 0.6976, 0.587, 0.7712], ["O", 0.4915, 0.6008, 0.6325], ["O", 0.1976, 0.1541, 0.7808], ["O", 0.2163, 0.3178, 0.8842], ["Zr", 0.6613, 0.4091, 0.7595], ["O", 0.2433, 0.655, 0.6316], ["O", 0.0635, 0.4818, 0.8848], ["Zr", 0.1636, 0.464, 0.8303], ["O", 0.9937, 0.6373, 0.5243], ["O", 0.6817, 0.5237, 0.5235], ["O", 0.7024, 0.2718, 0.5403], ["Zr", 0.5654, 0.4642, 0.6629], ["O", 0.5538, 0.8603, 0.6928], ["O", 0.2507, 0.5206, 0.9496], ["O", 0.385, 0.7698, 0.5889], ["O", 0.8218, 0.0546, 0.7103], ["O", 0.7559, 0.1988, 0.8252], ["Zr", 0.0232, 0.295, 0.6384], ["O", 0.3359, 0.1432, 0.6345], ["O", 0.8235, 0.4224, 0.7872], ["Zr", 0.3429, 0.2961, 0.6148], ["O", 0.6345, 0.4059, 0.831], ["Zr", 0.3508, 0.4176, 0.9071], ["O", 0.0202, 0.4977, 0.8028], ["Zr", 0.2479, 0.7358, 0.818], ["Zr", 0.3899, 0.568, 0.75], ["Zr", 0.9413, 0.436, 0.9246], ["O", 0.8948, 0.6577, 0.8613], ["Zr", 0.139, 0.6069, 0.9166], ["O", 0.1234, 0.6449, 0.6956], ["Zr", 0.5677, 0.2489, 0.8365], ["O", 0.8834, 0.8807, 0.961], ["O", 0.1207, 0.6978, 0.8616], ["Zr", 0.4203, 0.8842, 0.9112], ["O", 0.7828, 0.8236, 0.7094], ["O", 0.4926, 0.5062, 0.8971], ["Zr", 0.9766, 0.7737, 0.5543], ["O", 0.1023, 0.4233, 0.73], ["O", 0.9798, 0.8464, 0.8875], ["O", 0.7837, 0.4264, 0.9486], ["O", 0.4302, 0.1533, 0.8047], ["O", 0.3068, 0.8487, 0.7822]]}, "definitions": "The barrier for holes is the channel's valence edge less the insulator's, and that for electrons is the insulator's conduction edge less the channel's. By our own rule, the glass's valence edge passes over one filled level for every 20 anions, which in oxides usually puts it 0.2 to 0.7 eV under the highest, and with nitrogen can put it further. Its conduction edge passes over up to as many empty levels that are spread over fewer than ten atoms.", "run_times": ["r²SCAN and HSE06 on the channel's crystal in our DFT code (8 atoms): 52 s on 16 vCPUs (AMD EPYC).", "melt, quench and vibrations of the glass with PET-MAD, 6 runs (99 atoms): 888 to 1,535 s each on 4 vCPUs (AMD EPYC, Intel Xeon).", "r²SCAN relaxation of the glass in our DFT code, 6 runs (99 atoms): 70 to 394 s each on 16 vCPUs (AMD EPYC, Intel Xeon).", "levels of the glass in our DFT code, once with HSE06 and twice with dielectric-dependent PBE0, 6 runs (99 atoms): 195 to 486 s each on 16 vCPUs (AMD EPYC, Intel Xeon).", "melt and quench of the insulator on the channel with PET-MAD, 10 runs (250 atoms): 930 to 10,585 s each on 16 vCPUs (AMD EPYC, Intel Xeon).", "r²SCAN relaxation of the stack in our DFT code, 10 runs (250 atoms): 260 to 533 s each on 16 vCPUs (AMD EPYC, Intel Xeon)."]}